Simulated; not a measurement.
{"formula": "In6Br5Cl", "space_group": "Immm", "property": "relaxed structure and formation energy", "method": {"name": "r²SCAN+rVV10", "program": "dft"}, "notes": ["The hull is built from a list of measured and predicted phases of these elements, in the same method. Most of those were relaxed by a learned potential and then loosely by DFT, which in a few left the potential's cell as it was.", "A label such as In1 counts that element's sites, in the structure's order.", "The formation energy is relative to fcc In, solid Br₂ and Cl₂ molecules.", "The gap of a halide in r²SCAN+rVV10 is typically 25 to 35% too narrow, by our tests."], "values": {"formation_energy_eV_per_atom": -0.735, "energy_above_hull_meV_per_atom": 52, "cohesive_energy_eV_per_atom": 2.78, "band_gap_eV": 1.17, "gap_is_direct": true, "least_direct_gap_eV": 1.17, "density_g_per_cm3": 5.25, "volume_Å3_per_atom": 29.64, "magnetic_order": "none", "dimensions_of_bonding": 3, "is_polar": false, "nearest_neighbours_Å": {"In–Cl": 3.32, "In–Br": 3.35}, "neighbours": {"In1": "2 Cl at 3.35 Å and 6 Br (2 at 3.37, 2 at 3.39 and 2 at 3.41 Å) [InCl₂Br₆ cube]", "In2": "1 Cl at 3.32 Å and 7 Br at 3.35 to 3.42 Å [InClBr₇ cube]", "Br1": "8 In (4 at 3.35 and 4 at 3.41 Å)", "Br2": "8 In (2 at 3.39, 4 at 3.40 and 2 at 3.42 Å)", "Br3": "8 In (4 at 3.36, 2 at 3.37 and 2 at 3.41 Å)", "Cl": "8 In (4 at 3.32 and 4 at 3.35 Å)"}, "shortest_distances_of_other_pairs_Å": {"In–In": 3.79}, "lowest_mixture_of_other_formulas": [{"formula": "InBr", "space_group": "Cmcm", "share_of_atoms": 0.833, "formation_energy_eV_per_atom": -0.741, "structure_is_from": "the Materials Project"}, {"formula": "In7Cl9", "space_group": "Pa-3", "share_of_atoms": 0.148, "formation_energy_eV_per_atom": -1.137, "structure_is_from": "the Materials Project"}, {"formula": "In", "share_of_atoms": 0.018}], "energy_above_that_mixture_meV_per_atom": 52}, "structure": {"cell": {"a": 5.52, "b": 7.796, "c": 16.534}, "sites": [["In", "4g", 0, 0.2571, 0], ["In", "8l", 0, 0.246, 0.3363], ["Br", "2b", 0, 0.5, 0.5], ["Br", "4i", 0, 0, 0.1652], ["Br", "4j", 0.5, 0, 0.3317], ["Cl", "2c", 0.5, 0.5, 0]], "relaxed_in": "r²SCAN+rVV10", "before_relaxation": {"source": "a calculated one from the Alexandria database", "space_group": "C2/m", "cell": {"a": 8.126, "b": 14.11, "c": 8.131, "beta": 109.57}, "sites": [["In", "4i", 0.2572, 0, 0.7453], ["In", "8j", 0.2445, 0.337, 0.7465], ["Br", "2a", 0, 0, 0], ["Br", "4g", 0, 0.3282, 0], ["Br", "4h", 0, 0.1638, 0.5], ["Cl", "2d", 0, 0.5, 0.5]]}}, "notes_on_the_results": {"notes": ["DFT reaches this structure both by itself and after a learned potential has taken the relaxation's first steps. No distortion of lower symmetry was looked for, except any that an order of spins or orbitals brings, so the crystal may be unstable against one.", "The crystal's relaxation began in space group C2/m with 12 atoms in the primitive cell, and ended within 0.03 Å of the higher symmetry of space group Immm.", "Through its 6 Br and 2 Cl, In1 shares faces with 6 In, edges with 12 In, and corners with 8 In. Through its 7 Br and 1 Cl, In2 shares faces with 6 In, edges with 12 In, and corners with 8 In.", "No other structure of this formula was found to lie lower.", "No moments survive from a start with parallel spins.", "The band gap is direct, at the zone-boundary point k = (0, 0, 1). Here k is in the reciprocal axes of the conventional cell."], "on_the_method": {"known_error": "On compounds with a large volume per atom in our tests, it missed measured formation enthalpies by 0.06 eV per atom and volumes by 1.7% on average. Its competing phases and elements may have used any of our builds. Put on one zero, their energies agreed within 0.13 meV per atom in nine of ten, but about one magnetic run in fifty ended in another state."}}, "run_times": {"relaxation_and_ground_state": ["The learned potential PET-MAD, first guess at the structure, which DFT may not use (12 atoms): 12 s on 4 vCPUs (Intel Xeon).", "r²SCAN+rVV10 single point, 2 runs (12 atoms, 3×3×3 k-mesh, spin-polarised): 22 to 28 s each on 4 vCPUs (Intel Xeon).", "r²SCAN+rVV10 relaxation, 4 runs (12 atoms): from 15 s (24 k-points, 6 steps) to 25 s (3×3×3 k-mesh, 18 steps) on 16 vCPUs (Intel Xeon), summing to 81 s.", "r²SCAN+rVV10 relaxation (12 atoms, 16 k-points, 6 steps): 26 s on 4 vCPUs (Intel Xeon).", "r²SCAN+rVV10 single point with band energies (12 atoms, 24 k-points, bands at 69 k-points): 6 s on 16 vCPUs (Intel Xeon).", "r²SCAN+rVV10 single point with band energies (12 atoms, 24 k-points, bands at 21 k-points): 17 s on 4 vCPUs (Intel Xeon).", "Together these used 30 vCPU-minutes."]}}